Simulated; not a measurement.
{"formula": "Sr2LaMg9", "space_group": "R-3m", "property": "optical response and colour of a metal", "method": {"name": "r²SCAN", "program": "dft", "known_error": "In our tests on 21 metals, its reflectance near 633 nm missed the measured one by 4 percentage points in the median, but by 19 to 28 in copper, TiN and AuAl₂, and in an earlier test by 38 in VN."}, "notes": ["The spectrum is that of independent particles, without local fields or spin–orbit coupling. The free electrons' damping isn't calculated, but taken as 0.1 eV. The transitions between bands are smeared by 0.1 eV, and their lifetimes, which would smooth peaks and dips, are left out.", "A reflectance is a flat surface's at normal incidence, and the colour is that of its mirror reflection in daylight. They and ε are means over polarisations. The film is free-standing and has that mean ε, and the sunlight is AM1.5G. The sphere is far smaller than the wavelength, and a value for a range is a mean over photon energy. The dip is the lowest clear local minimum from 390 to 750 nm, and its place is only rough.", "r²SCAN misplaces the f levels of La, so the transitions from or to them are unreliable.", "The lowest plasmon is taken as the first energy at which ε₁ rises through zero with an ε₂ under 2, or under 5 if that zero is sharp. The strongest peak of energy loss can lie far higher. Over 8 eV ε₁ often grazes zero, so the plasmon can be many eV wide, and another zero could have counted. Its energy hasn't been tested against measurement."], "values": {"unscreened_plasma_energy_of_free_electrons_eV": 3.49, "least_unscreened_plasma_energy_over_polarisations_eV": 3.38, "polarisation_of_plasmon_and_onset": "none, as they are those of the mean ε", "lowest_plasmon_eV": 9.94, "interband_onset_eV": null, "reflectance_percent": {"450 nm": 61, "550 nm": 58, "633 nm": 67, "650 nm": 68}, "permittivity_at_633_nm": {"ε1": -9.9, "ε2": 11}, "dip_in_reflectance": {"wavelength_nm": 540, "reflectance_percent": 57}, "interband_ε2": {"0.5 eV": 105, "0.75 eV": 57, "1 eV": 41, "1.25 eV": 25, "1.5 eV": 16, "2 eV": 10, "3 eV": 8.0, "5 eV": 2.2}, "plasmonic_quality_−ε1/ε2_at_633_nm": 0.91, "colour_CIELAB": {"L*": 82, "a*": 5, "b*": 0, "C*": 5}, "sunlight_absorbed_by_an_opaque_piece_percent": 30, "daylight_through_a_10_nm_film_percent": 36, "width_of_hyperbolic_range_eV": 0.0, "absorption_of_a_small_sphere_in_water_um2_per_um3": {"400 to 700 nm": 23, "700 to 1350 nm": 4.4}, "mean_interband_ε2_from_800_to_2500_nm": 44}, "structure": {"cell": {"a": 6.269, "c": 30.446}, "sites": [["Sr", "6c", 0, 0, 0.1418], ["La", "3a", 0, 0, 0], ["Mg", "3b", 0, 0, 0.5], ["Mg", "6c", 0, 0, 0.3337], ["Mg", "18h", 0.1661, 0.8339, 0.2524]], "relaxed_in": "r²SCAN", "starting_structure": "a calculated one from the Alexandria database"}, "ground_state": {"method": "r²SCAN", "program": "dft", "energy_above_hull_meV_per_atom": 30, "magnetic_order": "none"}, "notes_on_the_results": {"notes": ["The free electrons' plasma energy is 3.49 eV (3.4 across c and 3.7 along c). With the transitions between bands, the lowest plasmon lies at 9.94 eV, where the mean ε₁ rises through zero and ε₂, with the free electrons' part, is 0.16.", "The mean ε₂ of the transitions between bands is already over 1 at 0.3 eV, the lowest energy that is looked at, so no onset is given. A clear window, in which it stays under 1 just above the plasmon, is looked for only where the plasmon lies under 5 eV.", "At 633 nm, depending on the polarisation, it reflects 69% across c and 62% along c, a contrast of 8 points by the unrounded values.", "The absorption of a small sphere of it in water has no strong, clear peak between 0.5 and 5 eV, but rises to 241 μm² per μm³ by 5 eV. The sphere's plasmon needs ε₁ near −3.5 and a small ε₂."]}, "run_times": {"this_property": ["r²SCAN single point with independent-particle optics (12 atoms, 196 k-points, 180 bands, k·p interpolation between the k-points): 2.1 min on 4 vCPUs (AMD EPYC)."]}}